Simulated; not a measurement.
{"formula": "YFe2O4", "space_group": "P-1", "property": "Bader charges", "method": {"name": "r²SCAN+U (U = 2.5 eV on Fe), with Bader's analysis of the density", "program": "our DFT code", "known_error": "In our tests on over 100 crystals, our DFT code's and VASP's mean charges of an element differed by 0.01 e in the median, and by about 0.3 e at most, in perchlorates, where our DFT code's match a calculation with all the electrons."}, "notes": ["Sites are numbered by element in the order of the structure's list, and are given only where an element's atoms differ by 0.05 e or more.", "A Bader charge is not an oxidation state: in a salt it's usually smaller, and in an alloy it also counts how the atoms share the space.", "Our own script averages the atoms' charges, and gives any maximum of the density on a bond between two like atoms of a non-metal or metalloid to those atoms.", "The remaining notes are on the crystal's structure and ground state.", "In our tests on oxides, the gap in r²SCAN with a U missed measured ones by 0.5 eV on average, and was about as often too wide as too narrow.", "r²SCAN+U can choose the wrong magnetic order, or give one to a crystal that really has none."], "caution": "The crystal's structure or ground state is in some doubt; see the notes after the results.", "values": {"mean_charges_e": {"Y": 2.23, "Fe": 1.65, "O": -1.38}, "charges_of_unlike_sites_e": {"Fe1": 1.85, "Fe2": 1.45, "O1": -1.41, "O2": -1.34, "O3": -1.44, "O4": -1.34}, "mean_basin_volumes_Å3": {"Y": 12.3, "Fe": 9.9, "O": 14.1}}, "structure": {"cell": {"a": 3.469, "b": 6.06, "c": 8.696, "alpha": 104.58, "beta": 89.83, "gamma": 90.34}, "sites": [["Y", "1a", 0, 0, 0], ["Y", "1e", 0.5, 0.5, 0], ["Fe", "2i", 0.0061, 0.2118, 0.6383], ["Fe", "2i", 0.5011, 0.71, 0.6431], ["O", "2i", 0.0004, 0.7122, 0.1302], ["O", "2i", 0.0132, 0.881, 0.6086], ["O", "2i", 0.4997, 0.7869, 0.8797], ["O", "2i", 0.4963, 0.6407, 0.3787]], "relaxed_in": "r²SCAN+U (U = 2.5 eV on Fe)", "starting_structure": "a calculated one from the Materials Project"}, "ground_state": {"method": "r²SCAN+U", "program": "our DFT code", "energy_above_hull_meV_per_atom": 39, "magnetic_order": "antiferromagnetic"}, "notes_on_the_results": {"notes": ["The remaining notes are on the crystal's structure and ground state.", "The crystal's structure is within 0.1 Å of space group P2/m.", "The lowest calculated mixture of competing phases rests on the fitted energy of Fe, with which that metal's compounds are usually off by 0.1 eV for each of its atoms, and seldom by over 0.3. Alloys and other metal-rich compounds of Fe are left out in r²SCAN+U, and one of them might lower the mixture."]}, "run_times": {"this_property": ["Our DFT code, r²SCAN+U single point with Bader charges (28 atoms, 120 k-points, spin-polarised): 78 s on 16 vCPUs (AMD EPYC)."]}}